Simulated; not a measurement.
{"formula": "Mg8Ru", "space_group": "I4/mmm", "property": "plasma frequency and Fermi velocity", "method": {"name": "r²SCAN", "program": "The DFT code and BoltzTraP2 26.3.1", "known_error": "In our tests on 28 metals, its plasma frequencies missed the measured ones by 13% in the median and were mostly too high, most of all in the magnets Fe and FeSn, at 1.7 and 2.6 times the measured."}, "notes": ["BoltzTraP2 interpolated the bands from 760 irreducible k-points. The sums over the Fermi surface are at 300 K, without spin–orbit coupling. The plasma frequency is Drude's, unscreened. All electrons are taken to have one mean free path λ, which isn't calculated. Correlations that make electrons heavier are left out."], "values": {"plasma_frequency_eV": 3.99, "rms_fermi_velocity_1e5_m_per_s": 6.58, "resistivity_times_mean_free_path_1e-16_ohm_m2": 21.8, "lowest_plasma_frequency_eV": 3.82, "highest_plasma_frequency_eV": 4.31, "resistivity_times_mean_free_path_along_best_axis_1e-16_ohm_m2": 19.8, "resistivity_times_mean_free_path_along_worst_axis_1e-16_ohm_m2": 22.9}, "structure": {"cell": {"a": 10.185, "c": 3.505}, "sites": [["Mg", "8h", 0.3522, 0.3522, 0], ["Mg", "8i", 0.3293, 0, 0], ["Ru", "2a", 0, 0, 0]], "relaxed_in": "r²SCAN", "starting_structure": "a calculated one from the Alexandria database"}, "ground_state": {"method": "r²SCAN", "program": "dft", "energy_above_hull_meV_per_atom": 47, "magnetic_order": "none"}, "notes_on_the_results": {"notes": ["The plasma frequency is 3.82 eV in the ab plane and 4.31 along c, with a root mean square of 3.99. On their own k-mesh, these sums have 0.28 states per eV and atom at the Fermi level.", "The resistivity times λ is 22.9 × 10⁻¹⁶ Ω m² in the ab plane and 19.8 along c, with a harmonic mean of 21.8."]}, "run_times": {"this_property": ["r²SCAN single point with band energies (9 atoms, 375 k-points, bands at 78 k-points): 17 s on 4 vCPUs (AMD EPYC).", "r²SCAN single point with band energies, 6 runs (9 atoms, 375 k-points): from 9 s (bands at 134 k-points) to 12 s (bands at 760 k-points) on 16 vCPUs (AMD EPYC), summing to 60 s.", "BoltzTraP2, band interpolation and Boltzmann transport, 4 runs (9 atoms, 5 bands): from 6 s (134 irreducible k-points) to 9 s (760 irreducible k-points) on 4 vCPUs (AMD EPYC), summing to 28 s.", "Together these used 19 vCPU-minutes."]}}